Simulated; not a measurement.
{"formula": "Rb3CaCe2S6", "space_group": "C2/m", "property": "band gap", "method": {"name": "HSE06, without phonons or spin–orbit coupling", "program": "dft", "known_error": "We have no test on such magnets, and in our tests on 44 magnetic insulators of 3d metals HSE06 missed the measured gap by 0.7 eV on average."}, "notes": ["Whether the gap is direct is judged in the zone of the magnetic cell, which is twice as large as the crystal's primitive cell and folds its bands.", "The remaining notes are on the crystal's structure and ground state.", "r²SCAN leaves the 4f electron of trivalent Ce at the Fermi level, which can make an insulator a metal. A partly filled 4f shell has several states in r²SCAN, and a calculation can end in one that is up to 0.1 eV per atom above the lowest.", "r²SCAN+rVV10 can give a metal moments that are too large, or that the real one lacks, and can choose the wrong order."], "caution": "Some of these results are doubtful; see the notes after them.", "values": {"band_gap_eV": 0.32, "gap_type": "direct", "least_direct_gap_eV": 0.32, "sizes_of_the_largest_moments_within_atomic_spheres_μB": {"Ce": 0.63}}, "structure": {"cell": {"a": 7.215, "b": 12.488, "c": 7.947, "beta": 107.58}, "sites": [["Rb", "2a", 0, 0, 0], ["Rb", "4g", 0, 0.337, 0], ["Ca", "2d", 0, 0.5, 0.5], ["Ce", "4h", 0, 0.1671, 0.5], ["S", "4i", 0.2236, 0, 0.6948], ["S", "8j", 0.2362, 0.3289, 0.6963]], "relaxed_in": "r²SCAN+rVV10", "starting_structure": "a calculated one from the Alexandria database"}, "ground_state": {"method": "r²SCAN+rVV10", "program": "dft", "energy_above_hull_meV_per_atom": 0, "band_gap_eV": 0.0, "magnetic_order": "antiferromagnetic", "kind_of_order_is_decided_in_this_method": false}, "notes_on_the_results": {"notes": ["HSE06's state is the lower of two that were found with the d or f orbitals filled differently, by 12 meV per atom.", "The remaining notes are on the crystal's structure and ground state.", "The magnetic order is undecided, since the lowest states are too close to rank with confidence.", "The magnetic order is in doubt, since the runs that ranked the orders may have filled the orbitals differently.", "The ground state's Fermi level lies less than 0.1 eV above a gap of about 1.3 eV, with 2 electrons between them for every 24 atoms, and less than 0.1 eV below a gap of about 0.6 eV, with 2 holes between them for every 24 atoms."]}, "run_times": {"this_property": ["HSE06 single point with band energies, 3 runs (24 atoms, 18 k-points, bands at 7 k-points, spin-polarised): 37 to 65 min each on 32 vCPUs (Intel Xeon), summing to 2.4 h.", "PBEsol+U single point, 2 runs (24 atoms, 4 k-points, spin-polarised): 29 s to 6.1 min each on 4 vCPUs (Intel Xeon).", "PBEsol+U search for the lowest filling of the orbitals (24 atoms, 4 k-points, spin-polarised, light settings): 7.1 min on 4 vCPUs (Intel Xeon).", "Together these used 78 vCPU-hours."]}}